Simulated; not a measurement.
{"what": "Modifying a surface, as before an etch: added I, on bare Pt(111)", "coverage": "1 I atom in the cell, which is 1.2 per nm², or 1/12 for each (1×1) cell of the unreconstructed face", "series": "The coverage changes, through 1, 3, 4, 6 and 9 in the cell.", "method": "Plane-wave PAW DFT in our DFT code, with a smooth cutoff centred on 570 eV, a shifted 4×4 mesh, a dipole correction, and Gaussian smearing of 0.2 eV, extrapolated to zero. Slabs and gases were relaxed in r²SCAN+rVV10. RPBE and rev-vdW-DF2 are single points on the r²SCAN+rVV10 structures and lattice, and of those only rev-vdW-DF2 has dispersion. The cell keeps the untreated lattice, so a modified layer can be strained. Energies have no zero-point, thermal or spin–orbit terms, and none is a barrier. Each slab's energy had a search for lower electronic states, spin-polarised ones included. Each gas is the lowest of a few shapes, in each functional's own lowest spin, which needn't be the measured ground state.", "starting_surface": "Pt₆₀, over 80.1 Å². The slab was cut from the bulk crystal, with 5 atomic layers. The lowest 2 are held at the bulk's places.", "search": "Basin hopping with short anneals, on the learned potentials PET-MAD-XS and PET-MAD-S (1.6), which have no spin, tried 7,557 structures, with the added atoms on the surface, in its bonds and beneath it. The lowest structures with other added elements were also tried here, first on a learned potential. The surface's own atoms could move, but none was added or lost. A structure didn't count if a molecule had come off, if two like added atoms had bonded, if one lay among the held atoms, or if it stood over 6 Å above the starting top. DFT calculated 5 of them and relaxed 5, with PET-MAD-S choosing the optimiser's steps. The lowest in this cell needn't be the real surface's form, nor one that it can reach.", "known_errors": "This kind's check against measurements passed for structures, and missed for energies and levels. In r²SCAN+rVV10, 25 bond lengths of adatoms on metals, Si and Ge were off by a mean 1.3% (0.03 Å), and the commonest site was right in all 30 layers, though for I on Ni(100) the lowest structure was a rebuilt one, and not the measured overlayer. It overbound H, O, Cl and I on metals by a mean 12% of the bond to the free atom (0.41 eV in 14 cases, against a mark of 8%), and by 28% in the four with a halogen. On those 14, rev-vdW-DF2 erred by 12% and RPBE by 5%. They take the lowest calculated coverage, which can be below the measured one. In r²SCAN+rVV10, eight changes of a work function, ionisation energy or electron affinity were off by a mean 38% (0.51 eV, against a mark of 25%), and 11 of 12 measured signs were right. The largest error was 87% (2.6 eV), for O on diamond, where the search found a rebuilt layer that the real surface needn't have. Against nine measured enthalpies of reactions among main-group gases, the bare electronic energies were off by a mean 2% (0.16 eV) in r²SCAN+rVV10, 8% in RPBE, 5% in rev-vdW-DF2 and 2% in HSE06. Against four of tungsten's fluorides, which also lack spin–orbit coupling, r²SCAN+rVV10 overbound by a mean 7% (0.9 eV). Removal energies haven't been checked against measurements, and aren't etch rates. They can jump by several eV between coverages, with how well the hole heals. Of about 1,600 whose remaining atoms another calculation also reached, a fifth were over 10% lower with the rest in its lowest known form. RPBE's removal energies can be far below the others'. In one test each on Si, TiN and HfO₂, relaxing the slabs in RPBE at its own volume raised them by 1, 5 and 19% (up to 0.65 eV), which closed under a fifth of that difference. A second search, twice as hard and from another seed, ended over 0.05 eV a cell above or below the first in 3 of 78 plain overlayers, and in 33 of 76 rebuilt layers. Those 33 differed by a median 3% of the mean reaction energy (0.04 eV), and four by over 10%. On the same structures and one k-point, VASP differed from our DFT code by a mean 0.7% in both 173 reaction energies (0.01 eV) and 100 removal energies (0.03 eV).", "doubts": ["Some of these results are doubtful; see the notes after them."], "lowest_structure_in_r²SCAN+rVV10": "The added atoms lie on the surface, and break none of its back bonds.", "reaction_energies_eV (negative is downhill)": [{"reaction": "1/2 I₂(g) → I(surface)", "mean_from_the_starting_surface": {"r²SCAN+rVV10": -2.07, "RPBE": -1.17, "rev-vdW-DF2": -1.84}, "methods_on_its_sign": "they agree"}, {"reaction": "I(g) → I(surface)", "mean_from_the_starting_surface": {"r²SCAN+rVV10": -3.12, "RPBE": -2.17, "rev-vdW-DF2": -2.95}, "methods_on_its_sign": "they agree"}, {"reaction": "HI(g) → I(surface) + 1/2 H₂(g)", "mean_from_the_starting_surface": {"r²SCAN+rVV10": -2.02, "RPBE": -1.14, "rev-vdW-DF2": -1.83}, "methods_on_its_sign": "they agree"}], "taking_off_an_atom": {"about": "The energy to take one atom of the surface into the gas, alone or with ligands from within 5 Å. PET-MAD-S ranked up to 12 unlike atoms that have enough within that reach, mostly with only their own and the nearest others, and DFT relaxed what the easiest of those left behind. That had no further search, so each value is an upper bound on its reaction's energy in this cell. A lone atom was taken from a modified site. Bonds and moves are net changes, since a like atom can drop into the hole. Only these products were tried.", "from_this_surface": [{"leaves_as": "Pt(g)", "its_unpaired_electrons_in_r²SCAN+rVV10": 2, "energy_eV": {"r²SCAN+rVV10": 7.13, "RPBE": 5.57, "rev-vdW-DF2": 6.8}, "methods_on_the_sign": "they agree", "bonds_cut": {"Pt–Pt": 9, "Pt–I": 1}, "atoms_tried": 1, "largest_move_of_the_rest_Å": 0.2, "doubts": ["Some of these results are doubtful; see the notes after them."], "notes_on_the_results": {"doubts": ["It's magnetic in r²SCAN+rVV10 (6.7 μB over all atoms) but hardly or not at all in RPBE, so that may be r²SCAN's known excess of magnetism."]}}], "from_the_starting_surface": [{"leaves_as": "Pt(g)", "its_unpaired_electrons_in_r²SCAN+rVV10": 2, "energy_eV": {"r²SCAN+rVV10": 7.4, "RPBE": 5.82, "rev-vdW-DF2": 7.03}, "methods_on_the_sign": "they agree", "bonds_cut": {"Pt–Pt": 9}, "atoms_tried": 1, "largest_move_of_the_rest_Å": 0.11, "doubts": ["Some of these results are doubtful; see the notes after them."], "notes_on_the_results": {"doubts": ["It's magnetic in r²SCAN+rVV10 (11.0 μB over all atoms) but hardly or not at all in RPBE, so that may be r²SCAN's known excess of magnetism."]}}]}, "the_modified_layer": {"about": "All in r²SCAN+rVV10, as means over each group. For the surface's own atoms, two numbers are the values before and after the modification. Bonds are judged by distance. A back bond joins two of the starting surface's atoms, other than H and terminal groups, and counts as broken once it's 25% longer or another atom has gone into it. ICOHP (more negative for a stronger covalent bond, and not a bond energy) and the bond order ICOBI come from our DFT code's own, still provisional projection, and compare only between bonds of the same elements. Bader's charges are left out where their basins are in doubt. Löwdin's depend on the projection, and show only trends.", "added_atoms": [{"atoms": "1 I, bonded to 3 Pt, in an fcc hollow", "height_over_those_Å": 2.04, "Bader_charge_e": 0.14, "Löwdin_charge_e": 0.13, "I–Pt": {"length_Å": 2.662, "ICOHP_eV": -1.86, "ICOBI": 0.31}}], "lowest_and_highest_added_atom_over_the_starting_top_Å": [2.06, 2.06], "mean_distance_to_the_nearest_like_added_atom_Å": {"I": 9.61}, "the_surface's_atoms": [{"atoms": "3 Pt, bonded to 1 I of the added atoms", "rise_Å": 0.03, "Bader_charge_e": [-0.05, -0.06], "change_of_Löwdin_charge_e": 0.05, "size_of_the_Hirshfeld_moment_μB": [0.18, 0.08], "back_bonds_an_atom": {"before": 9.0, "kept": 9.0}, "kept_back_bonds": {"to": "Pt", "length_Å": [2.782, 2.818], "ICOHP_eV": [-1.08, -1.0], "ICOBI": [0.184, 0.163]}}], "broken_back_bonds_in_the_cell": 0, "the_cell's_net_and_summed_absolute_moments_μB": {"before": [14.55, 14.5], "after": [11.06, 11.2]}}, "levels_eV": {"work_function_before_and_after": {"r²SCAN+rVV10": [5.79, 5.16], "RPBE": [5.5, 4.87], "rev-vdW-DF2": [5.93, 5.24]}, "its_change": {"r²SCAN+rVV10": -0.64, "RPBE": -0.63, "rev-vdW-DF2": -0.69}}, "other_structures": {"others_that_r²SCAN+rVV10_relaxed_to_within_0.01_to_0.2_eV_a_cell": 1, "some_with_other_sites_or_bonds (which needn't be the next lowest)": [{"r²SCAN+rVV10_energy_above_this_one_eV_a_cell": 0.17, "added_atoms": "1 I bonded to 3 Pt, in an hcp hollow. Broken bonds of the surface's own: 0."}, {"r²SCAN+rVV10_energy_above_this_one_eV_a_cell": 0.75, "added_atoms": "1 I bonded to 3 Pt. Broken bonds of the surface's own: 12. New ones: 12."}]}, "structure": {"about": "Relaxed in r²SCAN+rVV10, in Cartesian Å, and without its 36 deepest atoms.", "cell": [[9.615, 0.0, 0.0], [-4.807, 8.327, 0.0], [0.0, 0.0, 29.0]], "added": ["I -2.41 6.93 13.11"], "others": ["Pt 1.54 0.09 11.08", "Pt -0.69 6.93 11.08", "Pt 6.35 5.45 11.08", "Pt 1.63 5.53 11.06", "Pt 6.44 0.01 11.06", "Pt 1.60 2.80 11.06", "Pt 3.97 4.14 11.06", "Pt 8.78 1.40 11.06", "Pt 6.40 2.73 11.06", "Pt 4.02 1.41 11.04", "Pt 3.97 6.93 11.04", "Pt -0.79 4.13 11.04", "Pt 0.78 6.93 8.80", "Pt 0.81 1.36 8.80", "Pt 5.62 4.18 8.80", "Pt 5.61 6.94 8.78", "Pt -1.61 5.55 8.78", "Pt -1.61 8.32 8.78", "Pt 5.61 1.39 8.75", "Pt 3.21 2.78 8.75", "Pt 3.20 5.55 8.75", "Pt 8.01 2.77 8.75", "Pt 3.20 8.32 8.75", "Pt 0.80 4.15 8.75"]}, "notes_on_the_results": {"doubts": ["It's magnetic in r²SCAN+rVV10 (11.2 μB over all atoms) but hardly or not at all in RPBE, so that may be r²SCAN's known excess of magnetism.", "Of the starting surface: It's magnetic in r²SCAN+rVV10 (14.5 μB over all atoms) but hardly or not at all in RPBE, so that may be r²SCAN's known excess of magnetism."]}, "run_times": ["r²SCAN+rVV10 relaxation of the starting surface in our DFT code, with other functionals' single points (60 atoms): 2,117 s on 16 vCPUs (AMD EPYC).", "r²SCAN+rVV10 relaxations of a gas in our DFT code, with other functionals' single points, 5 runs (1 to 2 atoms): 29 to 1,195 s each on 8 vCPUs (AMD EPYC).", "relaxations with the treatment undone, on the learned potential PET-MAD-S (1.6): 12 s on 32 vCPUs (AMD EPYC).", "r²SCAN+rVV10 relaxations of the surfaces that products leave behind, in our DFT code, with other functionals' single points, 2 runs (59 to 60 atoms): 1,093 to 1,170 s each on 32 vCPUs (AMD EPYC).", "basin hopping on the learned potentials PET-MAD-XS and PET-MAD-S (1.6), 2 runs (61 atoms): 497 to 680 s each on 16 vCPUs (AMD EPYC).", "r²SCAN+rVV10 relaxations of a coverage's candidates in our DFT code, with other functionals' single points (61 atoms): 4,097 s on 32 vCPUs (AMD EPYC).", "relaxations with a learned potential, and not DFT (61 atoms): 1 s on one shared H100."]}